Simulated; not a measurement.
{"series": "Ions by the loss of O from SiO(OH)X, in the gas", "what_changes": "the ligand X", "about": "These values are gathered from the members' own records, and the series may have further members that aren't given here. A pair of members is compared in the methods that have both. The methods disagree on it if two put it in opposite orders, each by more than any stated margin, and it's otherwise too close to tell if one is within that margin. Signs are counted likewise. A percentage is null where the mean size is within the margin. Agreement between methods doesn't show that they're right.", "quantities": [{"quantity": "the threshold at 0 K of dissociative attachment, with the electron on what is lost, in eV", "methods_and_checks": ["A threshold is the least energy that an electron has to bring for the parts at rest, with no barrier or resonance calculated, and a negative one means that the step gives out energy. Single points in PySCF, in a triple-zeta basis with diffuse functions (quadruple zeta for CCSD(T)), on ωB97X-D3(BJ) structures, with a shared spin–orbit shift and, unless the value is vertical, zero-point energy. A member may never have been made. Each ion has the lowest form that any start reached. Other isomers weren't searched for, and may lie lower. Thresholds of attachment aren't checked against measurements."], "members": [{"member": "e⁻ + Si(O)H(OH) → SiH(OH) + O⁻ (X = H)", "ωB97M-V": 4.74, "PBE0-D3(BJ)": 4.81, "r²SCAN-D4": 4.97, "B2GP-PLYP-D3(BJ)": 4.94, "CCSD(T)": 4.88}, {"member": "e⁻ + SiOF(OH) → SiF(OH) + O⁻ (X = F)", "ωB97M-V": 3.88, "PBE0-D3(BJ)": 3.99, "r²SCAN-D4": 4.16, "B2GP-PLYP-D3(BJ)": 4.1, "CCSD(T)": 4.09}, {"member": "e⁻ + SiOCl(OH) → SiCl(OH) + O⁻ (X = Cl)", "ωB97M-V": 3.95, "PBE0-D3(BJ)": 4.04, "r²SCAN-D4": 4.21, "B2GP-PLYP-D3(BJ)": 4.16, "CCSD(T)": 4.15}], "agreement": {"margin": 0.05, "all methods": {"on_each_member's_sign": {"agree": 3, "disagree": 0}, "on_each_pair's_order": {"agree": 2, "disagree": 0, "too_close_to_tell": 1}}, "PBE0-D3(BJ) against ωB97M-V": {"on_each_member's_sign": {"agree": 3, "disagree": 0}, "on_each_pair's_order": {"agree": 2, "disagree": 0, "too_close_to_tell": 1}, "mean_difference": 0.09, "mean_absolute_difference_as_percent_of_the_mean_size": 2.1, "mean_absolute_difference_in_changes_between_members_as_percent_of_their_mean_size": 4.7}, "r²SCAN-D4 against ωB97M-V": {"on_each_member's_sign": {"agree": 3, "disagree": 0}, "on_each_pair's_order": {"agree": 2, "disagree": 0, "too_close_to_tell": 1}, "mean_difference": 0.257, "mean_absolute_difference_as_percent_of_the_mean_size": 6.1, "mean_absolute_difference_in_changes_between_members_as_percent_of_their_mean_size": 5.8}, "B2GP-PLYP-D3(BJ) against ωB97M-V": {"on_each_member's_sign": {"agree": 3, "disagree": 0}, "on_each_pair's_order": {"agree": 3, "disagree": 0}, "mean_difference": 0.21, "mean_absolute_difference_as_percent_of_the_mean_size": 5.0, "mean_absolute_difference_in_changes_between_members_as_percent_of_their_mean_size": 2.3}, "CCSD(T) against ωB97M-V": {"on_each_member's_sign": {"agree": 3, "disagree": 0}, "on_each_pair's_order": {"agree": 3, "disagree": 0}, "mean_difference": 0.183, "mean_absolute_difference_as_percent_of_the_mean_size": 4.4, "mean_absolute_difference_in_changes_between_members_as_percent_of_their_mean_size": 8.1}}}, {"quantity": "the threshold at 0 K of dissociative ionisation, in eV", "methods_and_checks": ["A threshold is the least energy that an electron has to bring for the parts at rest, with no barrier or resonance calculated, and a negative one means that the step gives out energy. Single points in PySCF, in a triple-zeta basis with diffuse functions (quadruple zeta for CCSD(T)), on ωB97X-D3(BJ) structures, with a shared spin–orbit shift and, unless the value is vertical, zero-point energy. A member may never have been made. Each ion has the lowest form that any start reached. Other isomers weren't searched for, and may lie lower. The check that follows covers only the members that are marked as within it. On 16 measured thresholds of dissociative ionisation (of halomethanes, three hydrides and three carbonyls), ωB97M-V is off by a mean of 0.25 eV (2.1%), which passes the limit of 3% that was set beforehand, as do its trends."], "members": [{"member": "e⁻ + Si(O)H(OH) → SiH(OH)⁺ + O + 2 e⁻ (X = H)", "ωB97M-V": 14.92, "PBE0-D3(BJ)": 14.76, "r²SCAN-D4": 14.93, "B2GP-PLYP-D3(BJ)": 14.9, "CCSD(T)": 15.04}, {"member": "e⁻ + SiOF(OH) → SiF(OH)⁺ + O + 2 e⁻ (X = F)", "ωB97M-V": 15.27, "PBE0-D3(BJ)": 15.1, "r²SCAN-D4": 15.22, "B2GP-PLYP-D3(BJ)": 15.25, "CCSD(T)": 15.38}, {"member": "e⁻ + SiOCl(OH) → SiCl(OH)⁺ + O + 2 e⁻ (X = Cl)", "ωB97M-V": 14.86, "PBE0-D3(BJ)": 14.68, "r²SCAN-D4": 14.82, "B2GP-PLYP-D3(BJ)": 14.85, "CCSD(T)": 14.98}], "agreement": {"margin": 0.05, "all methods": {"on_each_member's_sign": {"agree": 3, "disagree": 0}, "on_each_pair's_order": {"agree": 2, "disagree": 0, "too_close_to_tell": 1}}, "PBE0-D3(BJ) against ωB97M-V": {"on_each_member's_sign": {"agree": 3, "disagree": 0}, "on_each_pair's_order": {"agree": 3, "disagree": 0}, "mean_difference": -0.17, "mean_absolute_difference_as_percent_of_the_mean_size": 1.1, "mean_absolute_difference_in_changes_between_members_as_percent_of_their_mean_size": 4.9}, "r²SCAN-D4 against ωB97M-V": {"on_each_member's_sign": {"agree": 3, "disagree": 0}, "on_each_pair's_order": {"agree": 3, "disagree": 0}, "mean_difference": -0.0267, "mean_absolute_difference_as_percent_of_the_mean_size": 0.2, "mean_absolute_difference_in_changes_between_members_as_percent_of_their_mean_size": 14.6}, "B2GP-PLYP-D3(BJ) against ωB97M-V": {"on_each_member's_sign": {"agree": 3, "disagree": 0}, "on_each_pair's_order": {"agree": 2, "disagree": 0, "too_close_to_tell": 1}, "mean_difference": -0.0167, "mean_absolute_difference_as_percent_of_the_mean_size": 0.1, "mean_absolute_difference_in_changes_between_members_as_percent_of_their_mean_size": 2.4}, "CCSD(T) against ωB97M-V": {"on_each_member's_sign": {"agree": 3, "disagree": 0}, "on_each_pair's_order": {"agree": 3, "disagree": 0}, "mean_difference": 0.117, "mean_absolute_difference_as_percent_of_the_mean_size": 0.8, "mean_absolute_difference_in_changes_between_members_as_percent_of_their_mean_size": 2.4}}}, {"quantity": "the threshold at 0 K of dissociative attachment, with the electron on what remains, in eV", "methods_and_checks": ["A threshold is the least energy that an electron has to bring for the parts at rest, with no barrier or resonance calculated, and a negative one means that the step gives out energy. Single points in PySCF, in a triple-zeta basis with diffuse functions (quadruple zeta for CCSD(T)), on ωB97X-D3(BJ) structures, with a shared spin–orbit shift and, unless the value is vertical, zero-point energy. A member may never have been made. Each ion has the lowest form that any start reached. Other isomers weren't searched for, and may lie lower. Thresholds of attachment aren't checked against measurements."], "members": [{"member": "e⁻ + Si(O)H(OH) → SiH(OH)⁻ + O (X = H)", "ωB97M-V": 5.99, "PBE0-D3(BJ)": 5.71, "r²SCAN-D4": 5.9, "B2GP-PLYP-D3(BJ)": 6.04, "CCSD(T)": 5.96}, {"member": "e⁻ + SiOF(OH) → SiF(OH)⁻ + O (X = F)", "ωB97M-V": 5.5, "PBE0-D3(BJ)": 5.28, "r²SCAN-D4": 5.52, "B2GP-PLYP-D3(BJ)": 5.57, "CCSD(T)": 5.57}, {"member": "e⁻ + SiOCl(OH) → SiCl(OH)⁻ + O (X = Cl)", "ωB97M-V": 5.1, "PBE0-D3(BJ)": 4.87, "r²SCAN-D4": 5.11, "B2GP-PLYP-D3(BJ)": 5.14, "CCSD(T)": 5.13}], "agreement": {"margin": 0.05, "all methods": {"on_each_member's_sign": {"agree": 3, "disagree": 0}, "on_each_pair's_order": {"agree": 3, "disagree": 0}}, "PBE0-D3(BJ) against ωB97M-V": {"on_each_member's_sign": {"agree": 3, "disagree": 0}, "on_each_pair's_order": {"agree": 3, "disagree": 0}, "mean_difference": -0.243, "mean_absolute_difference_as_percent_of_the_mean_size": 4.4, "mean_absolute_difference_in_changes_between_members_as_percent_of_their_mean_size": 6.7}, "r²SCAN-D4 against ωB97M-V": {"on_each_member's_sign": {"agree": 3, "disagree": 0}, "on_each_pair's_order": {"agree": 3, "disagree": 0}, "mean_difference": -0.02, "mean_absolute_difference_as_percent_of_the_mean_size": 0.7, "mean_absolute_difference_in_changes_between_members_as_percent_of_their_mean_size": 12.4}, "B2GP-PLYP-D3(BJ) against ωB97M-V": {"on_each_member's_sign": {"agree": 3, "disagree": 0}, "on_each_pair's_order": {"agree": 3, "disagree": 0}, "mean_difference": 0.0533, "mean_absolute_difference_as_percent_of_the_mean_size": 1.0, "mean_absolute_difference_in_changes_between_members_as_percent_of_their_mean_size": 3.4}, "CCSD(T) against ωB97M-V": {"on_each_member's_sign": {"agree": 3, "disagree": 0}, "on_each_pair's_order": {"agree": 3, "disagree": 0}, "mean_difference": 0.0233, "mean_absolute_difference_as_percent_of_the_mean_size": 0.8, "mean_absolute_difference_in_changes_between_members_as_percent_of_their_mean_size": 11.2}}}]}